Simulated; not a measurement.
{"material": "amorphous SiO₂/largely crystalline HfO₂ with an oxide layer of 75% Pm and 25% Eu", "family": "dipole layers between amorphous silica and largely crystalline hafnia", "design": {"dopant": "Eu", "codopant": "Pm", "share": 75}, "added_cations_1e14_per_cm2": {"Eu": 1.81, "Pm": 5.44}, "method": "Learned potentials made this structure. NEP89 quenched the two films, and PET-MAD relaxed them, and then, with every mass set to 25 u, melted the middle of the stack at 5000 K, held it at 3200 K for 4.5 ps, cooled it to 1400 K in 9 ps and then to 100 K, and relaxed it. r²SCAN in VASP at 420 eV (PAW, Γ point, dipole correction) then relaxed it for up to 12 steps, towards 0.12 eV/Å. Atoms tagged 0 stayed where the potentials put them, and those tagged 2 moved as one body. A threshold shift is the vacuum step of a blank, which is the same stack with a layer of HfO₂, less this stack's. The learned potential is poor for open 4f shells, so it melted Y in place of Eu, and only the DFT relaxation tells the two apart. There Eu is trivalent, with its 4f electrons held in the core, so their levels are left out of the gap. The learned potential is poor for open 4f shells, so it melted La in place of Pm, and only the DFT relaxation tells the two apart. There Pm is trivalent, with its 4f electrons held in the core, so their levels are left out of the gap. Our DFT code has no PAW file of Eu, Gd or Yb with 4f in the core, so VASP calculated these cells. The undoped ones are our DFT code's.", "check_against_measurements": "This method missed its check: for six elements, differences between mean shifts were 0.32 V off, where 0.25 was allowed and predicting no change gives 0.44. That supports a large change's direction, and not its size. The other quantities are unchecked. No measured shift was compared for Eu. No measured shift was compared for Pm.", "limits": "There is no silicon channel, gate metal or fixed charge, and the layer was put at the interface by hand. The potentials have no explicit long-range electrostatics. PET-MAD's energies favour large dipoles more than r²SCAN's do, so it probably exaggerates differences between layers. The slab's free faces can set its gap. The melt's height is fixed by an assumed volume for each oxide, which the added thickness mostly repeats.", "note": "This is one small glass. Its step scatters from glass to glass by 0.6 to 1.2 V, depending on the layer, so only the mean of many is a prediction. A state's shares are of its weight inside VASP's PAW spheres, and another division would give other shares.", "caution": "Some of these results are doubtful; see the notes after them.", "zero_of_the_shifts": "The blank only adds HfO₂ to HfO₂, which should shift nothing, yet its vacuum step lies 0.26 ± 0.05 V from that of the stack with no layer, for an unknown cause. So the zero of these shifts is unsure by about that much, and those from the blank were mostly more negative than the measured ones.", "threshold_shift_of_all_cells_V": {"mean": -0.5, "standard_error": 0.063, "cells": 128, "mean_from_the_stack_with_no_layer": -0.236}, "r2SCAN": {"vacuum_step_hafnia_less_silica_eV": -1.257, "slab_gap_eV": 4.035, "highest_filled_state_shares": {"Si": 0.0, "O": 0.94, "Hf": 0.04, "Pm": 0.02, "Eu": 0.0}, "lowest_empty_state_shares": {"Si": 0.0, "O": 0.13, "Hf": 0.85, "Pm": 0.0, "Eu": 0.01}, "threshold_shift_V": -0.718, "largest_force_left_eV_per_angstrom": 0.277, "dopants": {"Eu": {"effective_coordination_number": 5.06, "oxygen_bond_angstrom": 2.299, "share_of_its_oxygens_on_Si": 0.55, "share_of_its_oxygens_on_Hf": 0.55}, "Pm": {"effective_coordination_number": 5.5, "oxygen_bond_angstrom": 2.383, "share_of_its_oxygens_on_Si": 0.56, "share_of_its_oxygens_on_Hf": 0.56}}, "Si_O_Si_bridges": 40, "oxygens_on_one_Si": 16, "O_O_bonds": 0}, "structure_from_the_learned_potentials": {"cell_angstrom": [10.5, 10.5, 30.0], "elements": "Si Si O O O Si O Si Si O O Si O O Si O O O O O O Si O O Si Si Si Si O O O Si O O O O Si O Si O O O O O Si O O O Si O O Si O Si O O Si O O O Si O Si O O O O O Si O Si O O O O Hf O Hf O Hf O O Hf O Hf Hf O O Hf O O O Hf O Hf O Hf O O O Hf O Hf O Hf Hf O Hf O O O O O O O O O O O O Hf O O O O Hf Hf O O Hf O O O Hf Hf Hf O Hf O O Hf O O O O Pm O O O O O Pm O Pm Pm O Pm Pm O O O O Eu Eu", "tags": "01101100010001111011011010111101100111011111110010010011101000001100010021211111222212222112121221111122111221211121212122121212122221222111221111111111111111111111", "positions_angstrom": [[5.265, 9.789, 6.555], [7.516, 5.788, 9.585], [10.126, 7.41, 13.177], [4.364, 3.748, 6.96], [8.574, 5.254, 10.712], [1.014, 6.759, 12.598], [2.082, 4.79, 7.61], [4.171, 7.804, 8.568], [0.012, 1.104, 7.282], [5.926, 1.774, 13.687], [4.382, 6.175, 8.288], [0.307, 8.926, 6.29], [2.952, 1.602, 7.765], [1.811, 6.115, 13.817], [6.431, 7.718, 11.629], [8.658, 1.004, 12.296], [8.364, 5.881, 14.615], [5.263, 8.869, 7.932], [10.135, 3.19, 11.477], [10.478, 4.436, 15.288], [6.665, 4.502, 9.08], [3.636, 8.256, 11.672], [1.802, 2.931, 9.498], [0.81, 10.486, 6.393], [1.096, 0.848, 14.186], [8.231, 9.89, 6.527], [4.366, 8.901, 16.697], [8.593, 7.282, 13.764], [2.107, 7.808, 11.944], [0.507, 10.289, 15.239], [0.596, 0.721, 8.78], [8.935, 4.374, 14.78], [3.321, 7.732, 16.372], [3.448, 6.298, 5.919], [4.139, 8.991, 5.629], [7.522, 7.047, 12.583], [2.98, 0.595, 11.877], [7.741, 1.954, 9.715], [2.056, 1.378, 9.098], [3.861, 9.786, 12.234], [9.226, 8.516, 10.05], [5.938, 8.494, 16.686], [6.501, 6.897, 10.228], [4.689, 3.979, 13.567], [10.064, 4.632, 10.689], [3.704, 1.992, 12.24], [1.498, 8.148, 5.499], [10.365, 4.466, 9.086], [9.371, 2.369, 12.673], [6.758, 9.815, 5.868], [2.825, 8.132, 7.71], [6.53, 2.987, 9.773], [8.307, 6.558, 8.38], [2.994, 7.885, 6.102], [3.898, 8.179, 10.087], [2.716, 0.539, 10.285], [5.148, 2.739, 12.643], [8.932, 0.849, 6.919], [1.598, 0.423, 12.702], [9.318, 9.075, 5.601], [3.603, 5.219, 7.18], [0.397, 2.699, 7.171], [4.455, 2.186, 7.566], [5.073, 0.924, 6.729], [5.972, 3.139, 11.318], [0.617, 5.62, 11.464], [5.297, 2.321, 8.965], [10.45, 8.149, 7.708], [1.056, 3.74, 8.28], [4.928, 7.496, 12.32], [9.045, 8.014, 8.538], [8.076, 9.159, 7.96], [2.169, 5.549, 24.441], [5.494, 4.367, 20.835], [9.165, 5.549, 24.438], [7.342, 6.89, 17.426], [9.069, 9.568, 20.835], [3.742, 8.627, 20.076], [5.759, 5.722, 16.723], [8.036, 1.772, 20.318], [9.158, 2.739, 24.497], [2.164, 0.298, 24.447], [0.416, 1.59, 24.075], [0.42, 0.337, 22.492], [7.568, 4.97, 20.089], [9.171, 9.428, 22.978], [9.17, 0.3, 24.449], [0.415, 3.063, 22.689], [3.917, 6.839, 24.073], [10.274, 1.578, 20.2], [5.62, 8.847, 20.8], [5.666, 7.988, 24.5], [7.565, 8.206, 20.35], [5.662, 0.298, 24.434], [10.276, 5.058, 17.319], [7.424, 0.331, 22.491], [2.168, 4.176, 22.97], [8.997, 3.724, 20.861], [2.236, 4.287, 20.889], [2.788, 2.09, 19.396], [3.76, 5.505, 20.388], [7.0, 3.182, 19.294], [9.162, 4.174, 22.972], [7.403, 5.585, 22.491], [0.448, 6.63, 20.535], [4.908, 2.614, 19.498], [10.447, 1.997, 13.886], [5.66, 4.178, 22.974], [2.169, 2.741, 24.498], [8.906, 6.708, 20.682], [2.167, 7.991, 24.499], [6.596, 6.64, 19.393], [2.181, 9.719, 20.749], [5.036, 1.962, 17.63], [7.421, 8.309, 22.688], [0.785, 10.49, 18.004], [5.662, 5.546, 24.452], [0.395, 5.084, 19.334], [3.905, 0.329, 22.486], [6.052, 1.039, 20.06], [5.668, 9.42, 22.97], [5.659, 2.739, 24.498], [2.45, 7.082, 20.843], [3.918, 8.305, 22.681], [7.29, 0.757, 16.014], [3.912, 1.589, 24.067], [1.0, 3.071, 19.712], [3.914, 3.053, 22.673], [3.975, 6.964, 18.94], [7.416, 6.838, 24.075], [0.42, 8.309, 22.678], [0.421, 5.586, 22.486], [7.409, 3.059, 22.679], [0.382, 10.111, 19.941], [0.42, 6.842, 24.069], [2.168, 9.427, 22.972], [3.921, 5.582, 22.489], [3.689, 5.77, 17.156], [9.414, 6.928, 16.841], [4.045, 9.571, 18.24], [7.412, 1.592, 24.069], [9.172, 7.989, 24.501], [3.531, 4.111, 16.036], [3.959, 4.407, 18.71], [0.466, 3.038, 17.761], [0.757, 8.257, 16.737], [6.693, 9.319, 11.576], [0.427, 8.145, 19.236], [1.558, 5.982, 17.13], [4.269, 10.219, 15.776], [2.227, 1.73, 14.944], [9.427, 1.415, 16.585], [7.753, 8.705, 18.458], [2.312, 3.992, 14.088], [5.831, 3.359, 15.696], [8.174, 8.558, 14.627], [6.429, 10.059, 14.198], [2.76, 1.238, 17.146], [8.524, 3.542, 13.444], [8.365, 5.226, 18.259], [8.361, 0.93, 18.583], [8.222, 3.612, 16.031], [6.453, 0.048, 17.899], [8.224, 10.436, 10.454]]}, "structure_after_r2SCAN": {"cell_angstrom": [10.5, 10.5, 30.0], "elements": "Si Si O O O Si O Si Si O O Si O O Si O O O O O O Si O O Si Si Si Si O O O Si O O O O Si O Si O O O O O Si O O O Si O O Si O Si O O Si O O O Si O Si O O O O O Si O Si O O O O Hf O Hf O Hf O O Hf O Hf Hf O O Hf O O O Hf O Hf O Hf O O O Hf O Hf O Hf Hf O Hf O O O O O O O O O O O O Hf O O O O Hf Hf O O Hf O O O Hf Hf Hf O Hf O O Hf O O O O Pm O O O O O Pm O Pm Pm O Pm Pm O O O O Eu Eu", "tags": "01101100010001111011011010111101100111011111110010010011101000001100010021211111222212222112121221111122111221211121212122121212122221222111221111111111111111111111", "positions_angstrom": [[5.265, 9.789, 6.555], [7.532, 5.78, 9.602], [10.136, 7.338, 13.123], [4.364, 3.748, 6.96], [8.582, 5.216, 10.716], [1.046, 6.711, 12.538], [2.082, 4.79, 7.61], [4.171, 7.804, 8.568], [0.012, 1.104, 7.282], [6.194, 1.966, 13.751], [4.382, 6.175, 8.288], [0.307, 8.926, 6.29], [2.952, 1.602, 7.765], [1.925, 6.114, 13.715], [6.463, 7.62, 11.792], [8.606, 1.007, 12.393], [8.613, 5.79, 14.795], [5.263, 8.869, 7.932], [10.104, 3.09, 11.395], [10.803, 4.401, 15.226], [6.665, 4.502, 9.08], [3.655, 8.195, 11.668], [1.802, 2.929, 9.501], [0.81, 10.486, 6.393], [1.285, 0.939, 14.137], [8.231, 9.89, 6.527], [4.871, 9.235, 16.547], [8.684, 7.141, 13.841], [2.094, 7.792, 11.86], [0.778, 10.295, 15.127], [0.596, 0.721, 8.78], [9.238, 4.286, 14.835], [3.819, 8.088, 16.162], [3.448, 6.298, 5.919], [4.139, 8.991, 5.629], [7.503, 6.882, 12.773], [3.153, 0.584, 11.819], [7.78, 1.936, 9.604], [2.056, 1.378, 9.098], [3.918, 9.723, 12.185], [9.246, 8.506, 10.048], [6.399, 8.749, 16.699], [6.58, 6.89, 10.339], [4.822, 4.06, 13.452], [10.063, 4.578, 10.683], [3.991, 1.897, 12.211], [1.498, 8.148, 5.499], [10.365, 4.466, 9.086], [9.421, 2.362, 12.684], [6.758, 9.815, 5.868], [2.825, 8.132, 7.71], [6.57, 2.973, 9.725], [8.307, 6.558, 8.38], [2.994, 7.885, 6.102], [3.948, 8.148, 10.089], [2.801, 0.557, 10.245], [5.332, 2.766, 12.634], [8.932, 0.849, 6.919], [1.776, 0.558, 12.658], [9.318, 9.075, 5.601], [3.603, 5.219, 7.18], [0.397, 2.699, 7.171], [4.455, 2.186, 7.566], [5.073, 0.924, 6.729], [6.145, 3.126, 11.298], [0.622, 5.547, 11.452], [5.297, 2.321, 8.965], [10.45, 8.149, 7.708], [1.056, 3.74, 8.28], [4.912, 7.393, 12.336], [9.045, 8.014, 8.538], [8.076, 9.159, 7.96], [2.836, 5.818, 24.132], [6.152, 4.642, 20.561], [9.832, 5.818, 24.129], [7.991, 7.262, 16.911], [9.765, 9.767, 20.562], [4.356, 8.937, 19.839], [6.267, 5.999, 16.387], [8.644, 2.152, 20.1], [9.825, 3.009, 24.188], [2.83, 0.568, 24.138], [1.083, 1.86, 23.766], [1.087, 0.606, 22.183], [8.221, 5.303, 19.705], [9.838, 9.697, 22.669], [9.836, 0.569, 24.14], [1.082, 3.332, 22.38], [4.584, 7.108, 23.764], [10.925, 1.891, 19.969], [6.28, 9.2, 20.451], [6.333, 8.258, 24.192], [8.208, 8.451, 19.999], [6.329, 0.568, 24.125], [10.932, 5.404, 17.093], [8.091, 0.601, 22.182], [2.834, 4.446, 22.661], [9.651, 4.049, 20.56], [2.927, 4.596, 20.603], [3.416, 2.434, 19.123], [4.439, 5.829, 20.124], [7.661, 3.506, 18.975], [9.829, 4.443, 22.663], [8.07, 5.854, 22.182], [1.096, 6.968, 20.294], [5.54, 2.969, 19.23], [10.517, 1.959, 13.859], [6.327, 4.448, 22.665], [2.836, 3.01, 24.189], [9.559, 6.976, 20.343], [2.834, 8.26, 24.19], [7.182, 6.922, 19.148], [2.802, 10.011, 20.503], [5.654, 2.285, 17.363], [8.088, 8.578, 22.38], [1.451, 10.834, 17.771], [6.329, 5.816, 24.143], [1.048, 5.433, 19.088], [4.572, 0.599, 22.177], [6.668, 1.464, 19.902], [6.334, 9.69, 22.661], [6.326, 3.008, 24.189], [3.096, 7.376, 20.599], [4.585, 8.575, 22.372], [8.091, 0.692, 15.852], [4.579, 1.859, 23.758], [1.614, 3.406, 19.473], [4.581, 3.322, 22.364], [4.555, 7.305, 18.67], [8.083, 7.108, 23.766], [1.087, 8.578, 22.37], [1.088, 5.856, 22.177], [8.076, 3.328, 22.37], [1.011, 10.449, 19.708], [1.086, 7.112, 23.76], [2.835, 9.696, 22.663], [4.588, 5.852, 22.18], [4.306, 6.106, 16.944], [10.161, 7.225, 16.506], [4.457, 9.946, 18.034], [8.079, 1.862, 23.76], [9.839, 8.258, 24.192], [4.024, 4.291, 15.999], [4.651, 4.762, 18.468], [1.077, 3.34, 17.574], [1.41, 8.565, 16.625], [6.821, 9.216, 11.814], [1.131, 8.463, 18.974], [2.202, 6.223, 16.797], [4.907, 10.546, 15.599], [2.314, 1.91, 14.95], [10.066, 1.619, 16.538], [8.495, 8.895, 18.117], [2.659, 4.173, 14.274], [6.218, 3.731, 15.491], [8.216, 8.274, 14.894], [6.997, 10.349, 14.171], [3.391, 1.56, 16.994], [8.712, 3.634, 13.435], [8.968, 5.592, 17.864], [9.004, 1.15, 18.467], [8.529, 3.441, 15.999], [7.062, 0.316, 17.731], [8.204, 10.41, 10.462]]}, "notes_on_the_results": {"known_limit": "Where our DFT code holds a lanthanide's 4f shell in the core, it uses pslibrary's PAW files with an added f projector. That projector was set by agreement with VASP, so a repeat in VASP isn't wholly independent. "}, "run_times": ["melt and quench of 2 cells with the learned potential PET-MAD, 64 runs (164 atoms): 1,916 to 7,999 s each on 4 vCPUs (AMD EPYC, Intel Xeon).", "r²SCAN relaxation in VASP, 128 runs (164 atoms): 861 to 7,116 s each on 16 vCPUs (AMD EPYC, Intel Xeon).", "HSE06 single point in VASP, 4 runs (164 atoms): 1,146 to 2,007 s each on 16 vCPUs (AMD EPYC)."]}